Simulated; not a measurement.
{"formula": "Sr3Ga2Al", "space_group": "P2_1/c", "property": "Bader charges", "method": {"name": "r²SCAN, with Bader's analysis of the density", "program": "our DFT code", "known_error": "In our tests on over 100 crystals, our DFT code's and VASP's mean charges of an element differed by 0.01 e in the median, and by about 0.3 e at most, in perchlorates, where our DFT code's match a calculation with all the electrons."}, "notes": ["Sites are numbered by element in the order of the structure's list, and are given only where an element's atoms differ by 0.05 e or more.", "A Bader charge is not an oxidation state: in a salt it's usually smaller, and in an alloy it also counts how the atoms share the space.", "Our own script averages the atoms' charges, and gives any maximum of the density on a bond between two like atoms of a non-metal or metalloid to those atoms.", "Electrons between the atoms, as in an electride, count as an atom's unless the density has a maximum there."], "structure": {"cell": {"a": 7.387, "b": 9.04, "c": 10.917, "beta": 91.4}, "sites": [["Sr", "4e", 0.1559, 0.235, 0.13], ["Sr", "4e", 0.3088, 0.5288, 0.3776], ["Sr", "4e", 0.3338, 0.5362, 0.8698], ["Ga", "4e", 0.0801, 0.6217, 0.6287], ["Ga", "4e", 0.3977, 0.7456, 0.1248], ["Al", "4e", 0.0841, 0.5964, 0.1105]], "relaxed_in": "r²SCAN", "starting_structure": "a calculated one from the Alexandria database"}, "values": {"mean_charges_e": {"Sr": 1.22, "Ga": -1.57, "Al": -0.52}, "charges_of_unlike_sites_e": {"Ga1": -1.41, "Ga2": -1.74}, "mean_basin_volumes_Å3": {"Sr": 23.5, "Ga": 40.2, "Al": 31.1}}, "ground_state": {"method": "r²SCAN", "program": "our DFT code", "energy_above_hull_meV_per_atom": 67, "magnetic_order": "none"}, "run_times": {"this_property": ["Our DFT code, r²SCAN single point with Bader charges (24 atoms, 120 k-points): 34 s on 16 vCPUs (AMD EPYC)."]}}